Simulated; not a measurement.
{"formula": "WCl6", "space_group": "R-3", "property": "relaxed structure and ground state", "method": {"name": "PBE0", "program": "dft", "in_general": "The crystal is relaxed with density functional theory in a plane-wave PAW code, using PBE0, a hybrid functional with a quarter of exact exchange, with spin. DFT starts from a learned potential's guess (PET-MAD or PET-OMat) where that lies near the starting structure, and from the starting structure too where the guess goes far. A few collinear magnetic orders are tried wherever a moment survives, and the relaxation keeps the starting symmetry unless such an order lowers it. All this is at 0 K, for perfectly ordered crystals, without zero-point energy, spin–orbit coupling, a Hubbard U or long-range dispersion forces. Here r²SCAN relaxes each crystal first and searches its magnetic orders. PBE0 then relaxes it again on a coarser k-mesh, and its energy is corrected to the usual mesh by the change that r²SCAN shows between the two. In HSE06, where we tested it, that leaves an error of about 2 meV per atom in an insulator, and up to 20 in a metal. Where both functionals give a crystal no moments and a gap of over 0.15 eV, and r²SCAN shows that the coarser mesh displaces its structure, that is corrected in the same way.", "caveats": ["Here k is in the reciprocal axes of the conventional cell. PBE0 is meant for wide gaps. In our tests, those that it put under 5 eV were 0.5 eV too wide on average, though ZnO's and AgCl's were a little too narrow."]}, "caution": "Some of these results are doubtful; see the notes after them.", "values": {"volume_Å3_per_atom": 35.31, "density_g_per_cm3": 2.66, "formation_energy_eV_per_atom": -0.885, "band_gap_eV": 3.7, "least_direct_gap_eV": 3.75, "magnetic_order": "none"}, "structure": {"cell": {"a": 6.843, "c": 18.284}, "sites": [["W", "3a", 0, 0, 0], ["Cl", "18f", 0.0158, 0.28, 0.0721]], "relaxed_in": "PBE0", "starting_structure": "a measured one from the Crystallography Open Database", "before_relaxation": {"space_group": "R-3", "cell": {"a": 6.088, "c": 16.68}, "sites": [["W", "3a", 0, 0, 0], ["Cl", "18f", 0, 0.295, 0.08]]}}, "measured": ["Measured at an unlisted temperature: a = 6.088 Å and c = 16.680 Å (Recueil des Travaux Chimiques des Pays-Bas et de la Belgique 62, 197, 1943; COD 1537510). Cells that old were often given in kX units, and so may be 0.2% too short. The relaxed volume is 38.5% larger. In the measured cell, the relaxed fractional coordinates put every atom within 0.21 Å of its measured place. One W atom's 6 nearest Cl in the measured crystal lie at a mean of 2.24 Å, and in the relaxed one the same atoms lie at a mean of 2.28 Å. Either the calculation or the measurement may be at fault, since published coordinates are often much less sure than the cell."], "notes_on_the_results": {"notes": ["Relaxed WCl₆: space group R-3, 7 atoms in the primitive cell, 35.31 Å³ per atom, 2.66 g/cm³", "Neighbours: W has 6 Cl at 2.28 Å [WCl₆ octahedron]. Cl has 1 W at 2.28 Å.", "The strongest bonds, judged by their lengths, form separate WCl₆ groups, and the shortest contact between those is Cl–Cl at 4.09 Å.", "Formation energy: −0.885 eV per atom, from bcc W (space group Im-3m) and Cl₂ molecules.", "Magnetism: no moments.", "r²SCAN had relaxed the crystal to 27.62 Å³ per atom.", "Band gap (PBE0): 3.70 eV, indirect, from the zone-boundary point k = (0, 0.5, 1) to Γ. The least direct gap is 3.75 eV, at the zone-boundary point k = (0, 0.5, 1). On this structure r²SCAN's gap is 2.16 eV, and its least direct gap is 2.21 eV. Here k is in the reciprocal axes of the conventional cell. PBE0 is meant for wide gaps. In our tests, those that it put under 5 eV were 0.5 eV too wide on average, though ZnO's and AgCl's were a little too narrow."], "on_the_method": {"caveats": ["Its layers, chains or molecules are all but unbound in this functional, so its volume probably depends on where the relaxation stopped."]}}, "run_times": {"this_calculation": ["r²SCAN single point, 3 runs (7 atoms): from 3 s (25 k-points) to 6 s (196 k-points) on 4 vCPUs (AMD EPYC), summing to 14 s.", "r²SCAN relaxation (7 atoms, 4×4×4 k-mesh, 7 steps): 7 s on 4 vCPUs (AMD EPYC).", "r²SCAN relaxation (7 atoms, 6×6×6 k-mesh, 2 steps): 7 s on 16 vCPUs (Intel Xeon).", "PBE0 relaxation, 2 runs (7 atoms): 11 s (25 k-points, 2 steps) and 39 s (3×3×3 k-mesh, 9 steps) on 16 vCPUs (Intel Xeon).", "r²SCAN single point with band energies, 2 runs (7 atoms, 50 k-points): 4 s (bands at 10 k-points) and 6 s (bands at 41 k-points) on 4 vCPUs (AMD EPYC).", "PBE0 single point with band energies (7 atoms, 50 k-points, bands at 2 k-points): 15 s on 16 vCPUs (Intel Xeon).", "Together these used 21 vCPU-minutes."]}}